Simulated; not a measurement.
{"property": "XPS core-level shifts at a defect", "host": "hafnon, HfSiO₄", "formula": "HfSiO4", "space_group": "I4_1/amd", "defect": "F on a site of O next to N on a site of O", "symbol": "F_O–N_O(0)", "charge": 0, "series": ["Core-level shifts of F in hafnon, HfSiO₄", "Core-level shifts of N in hafnon, HfSiO₄", "Core-level shifts of the host's atoms around a guest on a site of O next to N on a site of O in hafnon, HfSiO₄"], "method": "Every value is calculated by DFT, and not measured, in the plane-wave PAW program VASP 6.6.1. The cell has 180 sites, on a lattice from r²SCAN in our DFT code, with one mean-value k-point, a cutoff of 410 eV and the PAW files F, Hf_sv_GW, N, O and Si_GW. The start is the lowest state of this charge in an earlier search of many sites, shapes and spins, in r²SCAN and HSE06. Its relaxation is in the meta-GGA r²SCAN, as a closed shell. That state's bonds, charges and core levels are used to choose at most three atoms, within 5.5 Å of the defect. On that structure, r²SCAN, the screened hybrid HSE06 and the GGA PBEsol give each one's binding energy as the difference of two total energies (ΔSCF), without and with a whole core hole. Its electron leaves the cell, the valence electrons relax, and the atoms and the other core electrons are held. The hole has no spin, and there is no spin–orbit coupling. Such an energy holds a constant of the PAW file, so only its shift is given, from a reference in the same supercell. Our own code aligns each cell with the perfect one by its far atoms' core levels, and takes out the potential of a charged defect's images, as Kumagai and Oba's point charges (Phys. Rev. B 89, 195205) in the crystal's calculated static permittivity. Bader charges are from critic2, with the smooth valence density summed in the whole density's basins, so they can differ from all-electron ones. The warm-ups start from neutral atoms' density, which in a charged cell draws a harmless warning from VASP's mixer (BRMIX).", "definitions": "A positive shift is to a higher binding energy. It's that between two peaks of one sample, with one Fermi level, in the limit of few defects. A defect that moves the Fermi level also moves all the peaks together, which isn't counted. A charged defect's own potential is counted, with no screening by free carriers or by a nearby defect of the other sign. The initial-state part is from the Kohn–Sham core level in the ground state, and the screening part is the rest, which is negative where the electrons screen the hole better than at the reference. The final state is the one that an SCF with a closed shell reached, and there are no satellites, widths or intensities. Few atoms lie beside a dilute defect, so a shift doesn't show that its peak could be seen. A small v is a vacancy.", "lab_check": "This method missed its lab check, whose mark was a mean miss of 25%. On 36 shifts of a host's atom with one or two known bonds changed, r²SCAN's mean miss was 0.63 eV, or 56% of the measured shifts' mean size (59% in HSE06 and 52% in PBEsol). Of the 34 that were measured at 0.3 eV or more, it gave 33 the right sign and 1 almost no shift, but it gave the smaller shift of Si–H in silicon the wrong sign. All are lines of O, C, Si, Ge or As, so no metal's line was checked, and none was measured at a lone defect in a bulk crystal. They are of the same bond at a surface, at an interface or in a film, where its strain, screening and charge differ. Our shift was too large in 13 of the 14 where our defect was charged (mostly O–H), and too small in 15 of the 22 where it was neutral. On 6 shifts between two forms of a guest, mostly in heavily doped or implanted samples, r²SCAN's mean miss was 2.55 eV (89%), with every sign right. Most of that miss is from two shifts in SiO₂ between forms of opposite charge, which it made about 2.5 times too large.", "known_error": "In our tests in r²SCAN, a cell about twice as large moved 35 shifts at 16 charged defects by a mean 0.02 eV (1.5% of their mean size) and at most 0.08, and 12 shifts at 6 neutral ones by a mean 0.04 eV (6%) and at most 0.15, at a deep defect in silicon. A cutoff of 600 eV with harder PAW files for the light elements moved 20 shifts by a mean 0.01 eV (0.7%). Like atoms' core levels in the perfect cells differ by up to 0.04 eV, and mostly by under 0.01, so a shift of under 0.1 eV means little. Searching 61 defects again, with three times the random moves, found a lower state at 7 of their 183 stable charges (4%).", "notes": ["In our tests on a few gas molecules, the frozen core of this PAW file for Si made Si 2p shifts about 10% larger than all-electron ΔSCF's in PySCF with bonds to F or Cl, and about 20% with bonds to O."], "lines": [{"line": "F 1s", "atom": "F1", "which": "the defect's own F", "neighbours_in_r²SCAN": "1 Si at 1.72 Å and 2 Hf at 2.20 to 2.60 Å", "Bader_charge_in_r²SCAN_e": -0.86, "against": "the line of F_O(+1) in the same crystal", "shift_eV": {"r²SCAN": -0.94, "HSE06": -0.96, "PBEsol": -0.91}, "agreement_between_methods": "The three methods agree on the sign. They span 0.05 eV, or 5% of their mean size.", "parts_in_r²SCAN_eV": {"initial_state": -0.82, "screening": -0.12}, "alignment_and_images_included_in_r²SCAN_eV": -0.27, "reference_sites_in_r²SCAN": [{"neighbours": "1 Si at 1.68 Å and 2 Hf at 2.28 to 2.52 Å", "Bader_charge_e": -0.86}]}, {"line": "N 1s", "atom": "N2", "which": "the defect's own N", "neighbours_in_r²SCAN": "1 Si at 1.62 Å and 2 Hf at 2.08 to 2.13 Å", "Bader_charge_in_r²SCAN_e": -1.92, "against": "the line of N_O(-1) in the same crystal", "shift_eV": {"r²SCAN": 0.76, "HSE06": 0.78, "PBEsol": 0.72}, "agreement_between_methods": "The three methods agree on the sign. They span 0.06 eV, or 8% of their mean size.", "parts_in_r²SCAN_eV": {"initial_state": 0.67, "screening": 0.09}, "alignment_and_images_included_in_r²SCAN_eV": 0.28, "reference_sites_in_r²SCAN": [{"neighbours": "1 Si at 1.64 Å and 2 Hf at 2.02 to 2.14 Å", "Bader_charge_e": -1.89}]}, {"line": "Si 2p", "atom": "Si3", "which": "the Si whose bonds the defect changes most, or one of several such, which is on or near a site of its own, 1.6 Å from the nearest part of the defect", "neighbours_in_r²SCAN": "1 N at 1.62 Å, 2 O at 1.62 Å and 1 F at 1.72 Å", "Bader_charge_in_r²SCAN_e": 3.13, "against": "the line of Si in the perfect crystal", "shift_eV": {"r²SCAN": -0.14, "HSE06": -0.11, "PBEsol": -0.12}, "agreement_between_methods": "The three methods agree on the sign. They span 0.03 eV, or 24% of their mean size.", "parts_in_r²SCAN_eV": {"initial_state": 0.0, "screening": -0.14}, "alignment_and_images_included_in_r²SCAN_eV": 0.01, "reference_sites_in_r²SCAN": [{"neighbours": "4 O at 1.62 Å", "Bader_charge_e": 3.19}]}], "structure_in_r²SCAN": {"shape": "One F lies on a 3-fold site of O, with 1 Si at 1.72 Å and 2 Hf at 2.20 to 2.60 Å. One N lies on a 3-fold site of O, with 1 Si at 1.62 Å and 2 Hf at 2.08 to 2.13 Å. Those two atoms are 2.51 Å apart.", "largest_force_eV_per_Å": 0.03, "nearest_and_most_shifted_atoms": {"columns": "atom, x, y and z (Å from the defect's middle), Bader charge (e), and initial-state shift (eV; F 1s, Hf 4f, N 1s, O 1s and Si 2p) from its own site in the perfect crystal, or for one of the defect's own atoms from its reference", "rows": ["F1 0.000 1.244 -0.165 -0.86 -0.82", "N2 0.000 -1.244 0.165 -1.92 +0.67", "Si3 -0.001 -0.208 -1.077 +3.13 +0.00", "Hf4 0.002 -3.293 0.492 +2.69 -0.45", "Hf5 0.001 -0.178 2.010 +2.69 -0.28", "Hf6 0.001 3.355 0.472 +2.73 +0.28", "O7 0.004 -2.174 2.478 -1.47 -0.02", "O8 0.002 1.998 2.283 -1.49 +0.06", "O9 1.217 -0.054 -2.130 -1.48 +0.06", "O10 -1.217 -0.054 -2.131 -1.48 +0.06", "O11 -1.208 3.264 -1.422 -1.48 +0.09", "O12 1.212 3.264 -1.422 -1.48 +0.08", "O13 -2.074 0.004 1.575 -1.48 -0.03", "O14 2.075 0.005 1.575 -1.48 -0.03", "O15 -1.219 -3.359 -1.444 -1.49 -0.10", "O16 1.225 -3.358 -1.444 -1.48 -0.10", "Si17 0.004 -3.415 3.507 +3.19 -0.12", "Si18 0.001 3.181 3.418 +3.18 +0.14", "O19 0.001 4.444 2.378 -1.48 +0.14", "O20 0.007 5.354 0.076 -1.46 +0.31", "O21 0.008 -5.428 0.060 -1.49 -0.24"]}, "references": {"F_O(+1)": "One F lies on a 3-fold site of O, with 1 Si at 1.68 Å and 2 Hf at 2.28 to 2.52 Å.", "N_O(-1)": "One N lies on a 3-fold site of O, with 1 Si at 1.64 Å and 2 Hf at 2.02 to 2.14 Å."}, "primitive_cell_Å": ["3.2906 3.2906 2.9854", "-3.2906 -3.2906 2.9854", "3.2906 -3.2906 -2.9854"], "supercell_matrix": [[3, 1, 1], [-1, 0, 2], [-2, -3, -2]], "nearest_image_Å": 13.7}, "run_times": ["r²SCAN relaxation in VASP, with core levels and a triplet's single point, 3 runs (180 atoms): 1,528 to 2,757 s each on 16 vCPUs (AMD EPYC, Intel Xeon).", "r²SCAN relaxation of the perfect cell in VASP, with core levels (180 atoms): 632 s on 16 vCPUs (AMD EPYC).", "r²SCAN single point in VASP, and its Bader charges in critic2, 4 runs (180 atoms): 324 to 599 s each on 16 vCPUs (AMD EPYC, Intel Xeon).", "r²SCAN single points without a core hole and with each, in VASP, from a semilocal warm-up, 5 runs (180 atoms): 564 to 1,181 s each on 16 vCPUs (AMD EPYC).", "HSE06 single point without a core hole, in VASP, from a semilocal warm-up, 4 runs (180 atoms): 2,111 to 2,858 s each on 16 vCPUs (AMD EPYC).", "HSE06 single point with a core hole, in VASP, from a semilocal warm-up, 7 runs (180 atoms): 2,060 to 3,830 s each on 16 vCPUs (AMD EPYC, Intel Xeon).", "PBEsol single points without a core hole and with each, in VASP, from a semilocal warm-up, 5 runs (180 atoms): 499 to 907 s each on 16 vCPUs (AMD EPYC, Intel Xeon).", "PBEsol single point without a core hole, in VASP, from a semilocal warm-up (180 atoms): 259 s on 16 vCPUs (AMD EPYC)."]}